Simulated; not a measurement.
{"formula": "ScTaFeRu", "space_group": "F-43m", "property": "magnetic ground state among collinear orders", "method": {"name": "r²SCAN", "program": "dft", "known_error": "On metals of V to Ni other than oxides and halides in our tests, it told rightly whether a magnet has a net moment or is an antiferromagnet in 82 of 96, made strong magnets' net moments 14% too large on average, and gave moments to 13 of 22 that have no magnetic order. Its competing phases and elements may have used any of our builds. Put on one zero, their energies agreed within 0.13 meV per atom in nine of ten, but about one magnetic run in fifty ended in another state."}, "notes": ["The moments are spins alone, and a site's is that within a sphere whose radius is about 0.4 of its atom's shortest bond.", "The values with spin–orbit coupling rest on a further run, with no atom moved and the spins started along c. All the others leave it out.", "r²SCAN puts the magnetic metals Cr, Fe and Co too low in energy beside many of their compounds, so one that has been made can seem unstable, most of all where that element is among its competing phases.", "Plain r²SCAN's moments in the antiferromagnetic metals that we tested were about right where the measured ones are large, but 1 to 2 μB too high where those are about 2 μB or less. Plain r²SCAN also gives moments, small or large, to many metals that have no magnetic order."], "values": {"magnetic_order": "antiferromagnetic", "kind_of_order_is_decided_in_this_method": true, "net_moment_μB_per_formula_unit": 0.0, "site_moments_μB": {"Fe": [0.89, -0.89], "Ru": [0.07, -0.07]}, "with_spin_orbit": {"sizes_of_spin_moments_μB": {"Fe": 0.85}}, "without_it_on_the_same_k_points": {"sizes_of_spin_moments_μB": {"Fe": 0.88}}}, "structure": {"cell": {"a": 6.237}, "sites": [["Sc", "4a", 0, 0, 0], ["Ta", "4b", 0.5, 0.5, 0.5], ["Fe", "4c", 0.25, 0.25, 0.25], ["Ru", "4d", 0.75, 0.75, 0.75]], "relaxed_in": "r²SCAN", "starting_structure": "a calculated one from the Alexandria database"}, "ground_state": {"method": "r²SCAN", "program": "dft", "energy_above_hull_meV_per_atom": 89}, "notes_on_the_results": {"notes": ["Spins are opposed in 2/3 of the Fe–Fe pairs at 4.41 Å and in none at 6.24 Å. The spins form alternating (100) layers, 3.1 Å apart.", "This is the lowest state found from six collinear starts. With the two compared states relaxed and with the full k-points, this state lies 9.5 meV per Fe below the state without moments."]}}